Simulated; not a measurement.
{"formula": "CaAlF5", "space_group": "C2/c", "property": "point defect", "of": {"defect": "interstitial H"}, "method": {"name": "HSE06 supercell at one k-point, with the atoms held where r²SCAN left them after a search in PBEsol, and corrected for its size", "program": "VASP 6.6.1, with our DFT code for the band gap and the permittivities, and pydefect 0.10.1 for the correction", "known_error": "Hydrogen's levels were 0.09 eV from measured ones on average in eight semiconductors, though in wide gaps it came out deep where a shallow state is also seen."}, "notes": ["Charges from +1 to −1 were calculated, in a supercell of 70 atoms whose images lie 9.7 Å apart. There, at one mean-value k-point, away from Γ, VASP relaxed eleven defect structures with PBEsol, and then, with r²SCAN, the best at each charge that the defect held. A relaxation stops, often at its first step in the second functional, once it is predicted to gain under 4 meV more in the first or 8 meV in the second, and that gain is counted. One that runs out of steps may have up to 50 meV left. The size correction (after Kumagai and Oba) uses a static permittivity of 4.4 to 6.6 by axis.", "Only its likeliest places were calculated, so a lower one may have been missed. Only the nearest neighbours are listed, so longer bonds may be left out.", "The remaining notes are on the crystal's structure and ground state.", "The gap of a halide in r²SCAN is typically 25 to 35% too narrow, by our tests."], "caution": "Some of these results are doubtful; see the notes after them.", "values": {"host_band_gap_eV": 9.63, "stable_charges": [1, -1], "transition_levels": [{"charges": "+1/-1", "above_valence_band_eV": 6.57, "below_conduction_band_eV": 3.07}]}, "structure": {"cell": {"a": 8.722, "b": 6.311, "c": 7.324, "beta": 114.95}, "sites": [["Ca", "4e", 0, 0.4553, 0.25], ["Al", "4a", 0, 0, 0], ["F", "4e", 0, 0.0598, 0.25], ["F", "8f", 0.0123, 0.2836, 0.9725], ["F", "8f", 0.2219, 0.0188, 0.6139]], "relaxed_in": "r²SCAN", "starting_structure": "a measured one from the Crystallography Open Database"}, "ground_state": {"method": "r²SCAN", "program": "our DFT code", "energy_above_hull_meV_per_atom": 5, "magnetic_order": "none"}, "notes_on_the_results": {"notes": ["VASP then ran HSE06 on three of the defect's structures and on the perfect cell, with the atoms held. Those are the states that were stable in r²SCAN or might become so, and the hybrid hasn't tested any other charge. The valence-band top is the perfect cell's highest level, moved by r²SCAN's step from its k-point to the true top, and the gap of 9.6 eV is HSE06's by our DFT code.", "As the Fermi level rises through the gap, the defect's charge goes from +1 to −1. (+1/−1) lies 6.57 eV above the valence-band top and 3.07 eV below the conduction-band bottom. It takes more than one electron at once (negative U), and there the charge 0 lies 0.33 eV higher.", "Counting from the valence-band top, the study from r²SCAN's energies, in the same gap, has (+1/−1) at 6.43 eV.", "At a charge of +1, it has 2 F at 1.11 to 1.21 Å. At a charge of −1, it has 1 Al at 1.69 Å and 1 Ca at 2.29 Å, and one F atom has moved 1.3 Å away from it.", "HSE06 often makes so wide a gap too narrow, by a few tenths of an eV or, in the widest, by over 2 eV, so levels may lie further from one edge or both than is given, and one just inside the true gap may be missed."]}, "run_times": {"this_property": ["Our DFT code, r²SCAN single point (14 atoms, 60 k-points): 7 s on 4 vCPUs (AMD EPYC).", "Our DFT code, HSE06 single point with band energies (14 atoms, 32 k-points, bands at 2 k-points): 44 s on 16 vCPUs (AMD EPYC).", "Our DFT code, r²SCAN single point with band energies (14 atoms, 100 k-points, bands at 4 k-points): 11 s on 4 vCPUs (AMD EPYC).", "Our DFT code, r²SCAN DFPT Γ-point phonons, permittivity and Born charges with their ground state (14 atoms, 60 k-points, further k-points of its own for the field's response): 19 s on 16 vCPUs (AMD EPYC).", "pydefect, finite-size charge corrections, 13 runs: 2 to 3 s each on 4 vCPUs (AMD EPYC), summing to 30 s.", "Its runs, timed or not, include those on the perfect crystal, and the semilocal search for the defect's structures."]}}